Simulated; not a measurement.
{"formula": "SrZrO2S", "space_group": "P4mm", "property": "refractive index and optical absorption", "method": {"name": "r²SCAN by independent particles, moved to HSE06's gap, without excitons, local fields, phonons or spin–orbit coupling", "program": "dft", "known_error": "In our tests on 54 crystals with direct gaps over 1.2 eV, it missed the refractive index measured below the gap by 3% on average, while Abbe numbers were about a quarter too high, and absorption near the edge was often only half the measured."}, "notes": ["The remaining notes are on the crystal's structure and ground state.", "The gap in r²SCAN is typically 20 to 30% too narrow, by our tests."], "caution": "Some of these results are doubtful; see the notes after them.", "values": {"refractive_index_at_long_wavelengths": 2.08, "electronic_permittivity": 4.32, "refractive_index_at_589_nm": 2.14, "refractive_index_at_589_nm_by_polarisation": {"across c": 2.08, "along c": 2.25}, "birefringence_at_long_wavelengths": 0.135, "birefringence_at_589_nm": 0.162, "abbe_number": 26, "onset_of_direct_absorption_at_1_per_μm_eV": 5.27, "onset_above_band_gap_eV": 1.11, "onset_of_direct_absorption_at_10_per_μm_eV": 5.36, "direct_absorption_at_589_nm_per_μm": 0, "efficiency_of_an_ideal_solar_cell_0.5_μm_thick_by_direct_absorption_percent": 0.0}, "structure": {"cell": {"a": 3.989, "c": 5.814}, "sites": [["Sr", "1a", 0, 0, 0], ["Zr", "1b", 0.5, 0.5, 0.3731], ["O", "2c", 0.5, 0, 0.2762], ["S", "1b", 0.5, 0.5, 0.796]], "relaxed_in": "r²SCAN", "starting_structure": "a calculated one from the Alexandria database"}, "ground_state": {"method": "r²SCAN", "program": "dft", "energy_above_hull_meV_per_atom": 103, "magnetic_order": "none"}, "notes_on_the_results": {"notes": ["Every transition is moved up by 0.78 eV, which makes the least direct gap 4.63 eV, as in HSE06. The band gap in HSE06 is 4.17 eV, and without phonons nothing is absorbed between the two.", "The transition across r²SCAN's least direct gap, at Z, is weak: its Kane energy 2|p|²/m is 0.23 eV, as a mean over polarisations (0.35 across c and 0.00 along c). That is summed over the 2 transitions within about 0.03 eV of the lowest. The first transition at that point whose mean Kane energy is 1 eV or more lies 1.38 eV higher.", "Direct absorption that is under 1 per μm, but can still matter in a thick piece, begins at the least direct gap of 4.63 eV.", "Some polarisation reaches 1 per μm at 5.12 eV, and at 5.29 eV all of them do, a spread of 0.16 eV. By axis, it is first reached at 5.12 eV across c and 5.29 eV along c.", "Up to 12 eV, the mean ε₂, smoothed by 0.1 eV, has peaks of 9.3 at 6.3 eV and 4.9 at 9.1 eV.", "Spin–orbit coupling, which is left out, narrows the band gap by 0.08 eV, and may move the onsets by as much.", "The onsets share the error of HSE06's gap. In our tests on crystals other than halides to which it gave 4 to 6 eV, HSE06 missed 14 measured band gaps by 0.4 eV on average, nearly always too narrow, and 28 edges of absorption by as much, either way."]}, "run_times": {"this_property": ["HSE06 single point with band energies (5 atoms, 64 k-points, bands at 2 k-points): 10 s on 16 vCPUs (AMD EPYC).", "r²SCAN single point with independent-particle optics (5 atoms, 245 k-points, 49 bands, k·p interpolation between the k-points): 27 s on 4 vCPUs (AMD EPYC).", "r²SCAN single point with independent-particle optics (5 atoms, 245 k-points, 1 k-point for the optics, 21 empty bands): 9 s on 4 vCPUs (AMD EPYC).", "Together these used 5.1 vCPU-minutes."]}}